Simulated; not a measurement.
{"formula": "Pb2VBr6", "space_group": "R-3", "property": "refractive index and optical absorption", "method": {"name": "r²SCAN+U+rVV10 by independent particles, moved to HSE06's gap, without excitons, local fields, phonons or spin–orbit coupling", "program": "dft", "known_error": "We have no test on magnets, and in our tests on 54 other crystals with direct gaps over 1.2 eV, it missed the refractive index measured below the gap by 3% on average."}, "notes": ["In a magnet one shift for all transitions is crude, and those within an ion's own shell, which colour many such crystals, are missing. If p, d or f levels of Pb form a band edge, spin–orbit coupling mixes them, which can brighten a weak or forbidden transition, though not one that parity forbids.", "Spin–orbit coupling, which is left out, narrows the band gap by an estimated 0.40 eV, and may move the onsets by as much. A solar cell's efficiency could be far from this one.", "The onsets share the error of HSE06's gap. In our tests on 44 magnetic insulators of 3d metals, HSE06 missed the measured gap, mostly an edge of absorption, by 0.7 eV on average, and was usually too wide.", "The remaining notes are on the crystal's structure and ground state.", "In our tests on five chlorides and bromides, the gap in r²SCAN with a U was up to 1.5 eV too narrow.", "With spin–orbit coupling a gap in r²SCAN+U+rVV10 is usually too narrow, so it needn't be nearer the real one than the gap without.", "r²SCAN+U+rVV10 can choose the wrong magnetic order, or give one to a crystal that really has none."], "values": {"refractive_index_at_long_wavelengths": 2.15, "electronic_permittivity": 4.62, "refractive_index_at_589_nm": 2.24, "refractive_index_at_589_nm_by_polarisation": {"across c": 2.26, "along c": 2.21}, "birefringence_at_long_wavelengths": 0.042, "birefringence_at_589_nm": 0.052, "abbe_number": null, "onset_of_direct_absorption_at_1_per_μm_eV": 3.14, "onset_above_band_gap_eV": 0.59, "onset_of_direct_absorption_at_10_per_μm_eV": 4.33, "direct_absorption_at_589_nm_per_μm": 0, "efficiency_of_an_ideal_solar_cell_0.5_μm_thick_by_direct_absorption_percent": 3.4}, "structure": {"cell": {"a": 7.298, "c": 18.291}, "sites": [["Pb", "6c", 0, 0, 0.2018], ["V", "3a", 0, 0, 0], ["Br", "18f", 0.0137, 0.4125, 0.7511]], "relaxed_in": "r²SCAN+U+rVV10 (U = 1 eV on V)", "starting_structure": "a calculated one from the Alexandria database"}, "ground_state": {"method": "r²SCAN+U+rVV10", "program": "dft", "energy_above_hull_meV_per_atom": 47, "magnetic_order": "antiferromagnetic"}, "notes_on_the_results": {"notes": ["Every transition is moved up by 0.67 eV, which makes the least direct gap 2.71 eV, as in HSE06. The band gap in HSE06 is 2.55 eV, and without phonons nothing is absorbed between the two.", "The transition across r²SCAN+U+rVV10's least direct gap is forbidden or nearly so: its Kane energy 2|p|²/m is under 0.01 eV. The first transition at that point whose mean Kane energy is 1 eV or more lies 1.29 eV higher.", "Direct absorption that is under 1 per μm, but can still matter in a thick piece, begins at the least direct gap of 2.71 eV.", "The polarisations' onsets lie close together: their spread, from where one reaches 1 per μm to where all do, is 0.06 eV.", "Up to 10 eV, the mean ε₂, smoothed by 0.1 eV, has a peak of 10 at 6.0 eV.", "The mean index rises by 0.0808 from 656 to 486 nm, for an Abbe number of 15.4, which doesn't count, since the crystal absorbs at or near those wavelengths.", "Sunlight (AM1.5G) offers 5.6 mA/cm² above the band gap of 2.55 eV, of which a film 500 nm thick on a mirror, with no reflection at its front, absorbs 1.6 by direct transitions. With only the radiative loss of a perfect absorber with that gap, a film's efficiency would be 3.4%.", "The remaining notes are on the crystal's structure and ground state.", "The spins lie 7.3 Å or more apart and hardly couple, so they would be paramagnetic at all but the lowest temperatures."]}, "run_times": {"this_property": ["HSE06 single point with band energies (18 atoms, 16 k-points, bands at 2 k-points, spin-polarised): 57 s on 16 vCPUs (Intel Xeon).", "r²SCAN+U+rVV10 single point with independent-particle optics (18 atoms, 75 k-points, 191 bands, k·p interpolation between the k-points, spin-polarised): 81 s on 16 vCPUs (Intel Xeon).", "r²SCAN+U+rVV10 single point with independent-particle optics (18 atoms, 75 k-points, 1 k-point for the optics, 45 empty bands, spin-polarised): 49 s on 16 vCPUs (Intel Xeon).", "Together these used 50 vCPU-minutes."]}}